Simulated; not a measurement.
{"formula": "Co2WGa", "space_group": "P4/mmm", "property": "magnetic ground state among collinear orders", "method": {"name": "r²SCAN", "program": "dft", "known_error": "On metals of V to Ni other than oxides and halides in our tests, it told rightly whether a magnet has a net moment or is an antiferromagnet in 82 of 96, made strong magnets' net moments 14% too large on average, and gave moments to 13 of 22 that have no magnetic order. Its competing phases and elements may have used any of our builds. Put on one zero, their energies agreed within 0.13 meV per atom in nine of ten, but about one magnetic run in fifty ended in another state."}, "notes": ["The moments are spins alone, and a site's is that within a sphere whose radius is about 0.4 of its atom's shortest bond.", "The values with spin–orbit coupling rest on a further run, with no atom moved and the spins started along c. All the others leave it out.", "r²SCAN puts the magnetic metals Cr, Fe and Co too low in energy beside many of their compounds, so one that has been made can seem unstable, most of all where that element is among its competing phases.", "Plain r²SCAN's moments in the antiferromagnetic metals that we tested were about right where the measured ones are large, but 1 to 2 μB too high where those are about 2 μB or less. Plain r²SCAN also gives moments, small or large, to many metals that have no magnetic order."], "caution": "Some of these results are doubtful; see the notes after them.", "values": {"magnetic_order": "antiferromagnetic", "kind_of_order_is_decided_in_this_method": true, "net_moment_μB_per_formula_unit": 0.0, "site_moments_μB": {"Co": [1.25, -1.25]}, "with_spin_orbit": {"sizes_of_spin_moments_μB": {"Co": 1.24}}, "without_it_on_the_same_k_points": {"sizes_of_spin_moments_μB": {"Co": 1.25}}, "list_of_orders": [{"order": "the ground state's order (spins opposed in all of the Co–Co pairs at 2.76 Å, none at 3.10 Å and all at 3.49 Å)", "energy_meV_per_magnetic_atom": -105}, {"order": "spins opposed in all of the Co–Co pairs at 2.76 Å, none at 3.10 Å and none at 3.49 Å", "energy_meV_per_magnetic_atom": -75}, {"order": "spins opposed in all of the Co–Co pairs at 2.76 Å, all at 3.10 Å and all at 3.49 Å", "energy_meV_per_magnetic_atom": -58}, {"order": "spins opposed in none of the Co–Co pairs at 2.76 Å, none at 3.10 Å and all at 3.49 Å (0.7 μB on Co)", "energy_meV_per_magnetic_atom": -10.5}, {"order": "parallel spins (0.3 μB on Co)", "energy_meV_per_magnetic_atom": 0}]}, "structure": {"cell": {"a": 2.757, "c": 6.59}, "sites": [["Co", "2g", 0, 0, 0.2646], ["W", "1c", 0.5, 0.5, 0], ["Ga", "1d", 0.5, 0.5, 0.5]], "relaxed_in": "r²SCAN", "starting_structure": "a calculated one from the Alexandria database"}, "ground_state": {"method": "r²SCAN", "program": "dft", "energy_above_hull_meV_per_atom": 47}, "notes_on_the_results": {"notes": ["By their coarse meshes of k-points, the list's energies can be several meV off.", "Spins are opposed in all of the Co–Co pairs at 2.76 Å and in none at 3.10 Å.", "This is the lowest state found from 21 collinear starts. The list's distances and energies, per Co, are from rougher runs with fewer k-points, on one structure close to the final one. With the two compared states relaxed and with the full k-points, this state lies 71 meV per Co below the state without moments. The list leaves out further states, from −5.2 up."]}}